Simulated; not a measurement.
{"formula": "BiInTe", "space_group": "Pnma", "property": "electric field gradients and quadrupole couplings", "method": {"name": "r²SCAN+rVV10", "program": "dft", "known_error": "In our tests on 74 crystals, 83 quadrupole couplings of various elements lay typically 10% from the measured ones, and within 25% four times in five, though small ones can be far off."}, "notes": ["The gradients are for atoms at rest. Vzz is the tensor's principal value of largest size. A coupling is the size of eQVzz/h, for the isotope's tabulated quadrupole moment Q (Stone, IAEA, INDC(NDS)-0833, 2021, and for Bi arXiv:2503.19488). The gradients are calculated with harder PAW data than usual, which can change the gradients at elements other than Bi by about a tenth.", "Spin–orbit coupling is left out, which can move the gradients at and beside Bi, In and Te. In our tests it moved some heavy elements' by next to nothing, and Bi's in Bi₂Se₃ by over half.", "The remaining notes are on the crystal's structure and ground state.", "The ground state's two gaps alone don't show whether spin–orbit coupling has inverted the bands.", "Without spin–orbit coupling, the gap in r²SCAN+rVV10 of a compound of Pb, Bi or Po can be far wider than the real one, as it is in PbTe and Bi₂Te₃.", "With spin–orbit coupling a gap in r²SCAN+rVV10 is usually too narrow, unless the bands are inverted, so it needn't be nearer the real one than the gap without."], "values": {"sites": {"Bi": {"Vzz_1e21_V_per_m2": -13.5, "asymmetry": 0.26, "Vzz_axis": "at 50° to its shortest bond (to In)", "isotope": "209Bi", "quadrupole_coupling_size_MHz": 138, "highest_NQR_line_MHz": 22.8}, "In": {"Vzz_1e21_V_per_m2": -12.4, "asymmetry": 0.02, "isotope": "115In", "quadrupole_coupling_size_MHz": 232, "highest_NQR_line_MHz": 38.6}, "Te": {"Vzz_1e21_V_per_m2": -14.1, "asymmetry": 0.42}}}, "structure": {"cell": {"a": 17.416, "b": 4.414, "c": 5.393}, "sites": [["Bi", "4c", 0.0322, 0.25, 0.1655], ["In", "4c", 0.1699, 0.25, 0.8651], ["Te", "4c", 0.3261, 0.25, 0.0215]], "relaxed_in": "r²SCAN+rVV10", "starting_structure": "a calculated one from the Open Quantum Materials Database"}, "ground_state": {"method": "r²SCAN+rVV10", "program": "dft", "energy_above_hull_meV_per_atom": 0, "magnetic_order": "none"}, "notes_on_the_results": {"notes": ["By Löwdin's projections, Bi's p orbital along the axis of Vzz holds 1.11 electrons, and the two across it 1.00 each on average. These counts move charge from anions to cations, so they compare only between sites with like neighbours, and to about 0.03 electron. So small an imbalance says little about the gradient."]}, "run_times": {"this_property": ["r²SCAN+rVV10 single point with electric field gradients (12 atoms, 112 k-points, 800 eV cutoff): 2.1 min on 4 vCPUs (Intel Xeon).", "r²SCAN+rVV10 single point (12 atoms, 112 k-points): 62 s on 4 vCPUs (Intel Xeon).", "Together these used 12 vCPU-minutes."]}}